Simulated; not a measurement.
{"formula": "RbDyS2", "space_group": "R-3m", "property": "phonon spectrum", "method": {"name": "harmonic phonons by finite displacements in r²SCAN+rVV10", "program": "Our DFT code for the forces and phonopy 4.13 for the interpolation, with our own scripts for the force constants and sums", "known_error": "In our tests of r²SCAN on insulators without moments, the highest optical frequency at Γ, without any longitudinal shift, was typically 1.3% from the measured one (91 crystals) and the entropy at 298 K 1.2% (62), with nine in ten within about 6 and 4%, but one soft polar mode was 30% too low."}, "notes": ["The force constants are from frozen waves at 8 distinct wavevectors, on a superlattice that is at least 16 Å across.", "The LO–TO splitting is from Born charges and ε∞ found by perturbation theory in our DFT code with r²SCAN.", "The optical frequencies at Γ are without the shift of the longitudinal modes.", "The sums over the modes are given whether or not the crystal survives to each temperature, and leave out anharmonicity and thermal expansion.", "The sums also lack the part of the 4f electrons that are held in the core.", "An instability between the calculated wavevectors could be missed, as could a weak one to a uniform strain.", "The Debye temperature is that of a Debye spectrum with the same mean frequency, and can lie far from the usual one, which rests on the sound waves.", "The dispersion's lines are in the reciprocal axes of the conventional cell, and run from Γ up to the wave that doubles the primitive cell. A point with * is interpolated, which is least sure for the lowest branches, and can make a real mode imaginary. At ζ = 0 the longitudinal modes have their shift for that direction.", "Wavevectors q are in the reciprocal axes of the conventional cell.", "Our tests of these vibrations against measurement had no crystal with a partly filled 4f shell in the core.", "The remaining notes are on the crystal's structure and ground state.", "Dy is calculated as trivalent, with its 4f electrons held in the core, so their moment and levels are left out. Its PAW file is pslibrary's, regenerated with an added f projector that was set by agreement with VASP.", "The gap in r²SCAN+rVV10 is usually too narrow, but the 4f levels that are left out, above all Pr's and Tb's, can really lie inside a wide gap, and make the real one narrower still."], "values": {"has_imaginary_modes": false, "highest_frequency_cm-1": 297, "optical_frequencies_at_gamma_cm-1": [75, 75, 126, 178, 178, 218, 218, 242, 280], "highest_longitudinal_frequency_at_gamma_cm-1": 297, "frequencies_at_zone_boundary_cm-1": {"q = (0, 0, 3/2)": [41, 41, 64, 64, 73, 113, 178, 178, 218, 218, 286, 292], "q = (0, 1/2, 1)": [66, 70, 84, 91, 97, 147, 204, 212, 219, 223, 244, 281], "q = (1/2, 0, 1/2)": [69, 82, 83, 93, 95, 139, 203, 213, 223, 227, 244, 279]}, "dispersion_cm-1": {"(ζ, 0, 0)": {"ζ = 0": [0, 0, 0, 75, 75, 126, 178, 218, 218, 242, 280, 292], "ζ = 3/8*": [67, 76, 79, 90, 100, 130, 199, 213, 215, 238, 247, 282], "ζ = 3/4": [48, 51, 78, 81, 101, 121, 192, 209, 216, 242, 258, 281], "ζ = 9/8*": [44, 49, 66, 68, 77, 115, 182, 214, 217, 218, 278, 288], "ζ = 3/2": [66, 70, 84, 91, 97, 147, 204, 212, 219, 223, 244, 281]}, "(ζ, ζ, 0)": {"ζ = 0": [0, 0, 0, 75, 75, 126, 178, 218, 218, 242, 280, 292], "ζ = 1/6*": [54, 71, 81, 84, 109, 110, 198, 208, 219, 243, 254, 282], "ζ = 1/4": [70, 83, 86, 91, 106, 132, 209, 211, 224, 238, 242, 275], "ζ = 1/3*": [81, 83, 83, 92, 124, 125, 213, 215, 217, 241, 243, 272], "ζ = 1/2": [66, 70, 84, 91, 97, 147, 204, 212, 219, 223, 244, 281]}, "(0, 0, ζ)": {"ζ = 0": [0, 0, 0, 75, 75, 140, 178, 178, 218, 218, 280, 297], "ζ = 3/8*": [14, 14, 23, 74, 74, 138, 178, 178, 218, 218, 281, 296], "ζ = 3/4*": [26, 26, 45, 71, 71, 130, 178, 178, 218, 218, 283, 295], "ζ = 9/8*": [36, 36, 64, 67, 67, 119, 178, 178, 218, 218, 285, 293], "ζ = 3/2": [41, 41, 64, 64, 73, 113, 178, 178, 218, 218, 286, 292]}}, "density_of_states": {"bin_width_cm-1": 20, "percent_of_modes": [0, 1, 4, 15, 17, 7, 5, 1, 0, 3, 20, 8, 8, 6, 4]}, "mean_frequency_cm-1": 160, "mean_frequency_by_element_cm-1": {"Rb": 86, "Dy": 107, "S": 223}, "debye_temperature_of_the_mean_frequency_K": 307, "widest_gap_cm-1": 31, "branch_groups": [{"branches": 6, "range_cm-1": [0, 147], "kinetic_energy_percent": {"Rb": 49, "Dy": 44}}, {"branches": 6, "range_cm-1": [178, 297], "kinetic_energy_percent": {"S": 93}}], "zero_point_energy_meV_per_atom": 29.7, "vibrational_free_energy_meV_per_atom": {"50 K": 29, "100 K": 24, "200 K": 3, "298 K": -29, "600 K": -169, "1000 K": -416}, "vibrational_entropy_J_per_K_mol_atoms": {"50 K": 4.6, "100 K": 13.1, "200 K": 26.6, "298 K": 35.7, "600 K": 52.6, "1000 K": 65.2}, "isochoric_heat_capacity_J_per_K_mol_atoms": {"50 K": 8.4, "100 K": 16.2, "200 K": 22.0, "298 K": 23.5, "600 K": 24.6, "1000 K": 24.8}, "isochoric_specific_heat_at_298_K_J_per_g_K": 0.301, "mean_on_site_force_constant_N_per_m": {"Rb": 40, "Dy": 136, "S": 98}, "rms_displacement_along_one_axis_at_298_K_Å": {"Rb": 0.121, "Dy": 0.085, "S": 0.091}, "rms_displacement_along_one_axis_at_0_K_Å": {"Rb": 0.05, "Dy": 0.034, "S": 0.051}, "rms_displacement_by_axis_at_298_K_Å": {"Rb": {"c": 0.107, "perpendicular to c": 0.127}, "Dy": {"c": 0.092, "perpendicular to c": 0.081}, "S": {"c": 0.092, "perpendicular to c": 0.09}}}, "structure": {"cell": {"a": 4.036, "c": 22.828}, "sites": [["Rb", "3a", 0, 0, 0], ["Dy", "3b", 0, 0, 0.5], ["S", "6c", 0, 0, 0.2312]], "relaxed_in": "r²SCAN+rVV10", "starting_structure": "a measured one from the Crystallography Open Database"}, "ground_state": {"method": "r²SCAN+rVV10", "program": "our DFT code", "energy_above_hull_meV_per_atom": 0, "magnetic_order_without_4f_moments": "none"}, "notes_on_the_results": {"notes": ["The zone's boundary is listed only where a wave doubles the cell. The softest mode there has 80% of its kinetic energy on Dy and 20% on S, and moves the atoms mostly perpendicular to c. Dy moves furthest."]}, "run_times": {"this_property": ["Our DFT code, r²SCAN+rVV10 single point, 7 runs (4 atoms, 256 k-points): 12 to 21 s each on 4 vCPUs (AMD EPYC), summing to 2.1 min.", "Our DFT code, r²SCAN+rVV10 single point, 27 runs: from 9 s (8 atoms, 128 k-points) to 20 s (16 atoms, 64 k-points) on 16 vCPUs, summing to 6.3 min.", "Our DFT code, r²SCAN DFPT permittivity and Born charges with their ground state (4 atoms, 100 k-points, 240-point k-mesh for the field's response in a reduced basis, 1,400-point k-mesh for the sum of the electric susceptibility): 2.0 min on 4 vCPUs (AMD EPYC).", "phonopy, phonon spectrum and thermal properties from given force constants (4 atoms): 2 s on 4 vCPUs (Intel Xeon).", "phonopy, phonon density of states from given force constants (4 atoms): 2 s on 4 vCPUs (Intel Xeon).", "phonopy, phonon dispersion from given force constants (4 atoms): 2 s on 4 vCPUs (Intel Xeon).", "Together these used 2.0 vCPU-hours."]}}